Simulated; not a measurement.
{"formula": "MnSiO3", "space_group": "P-1", "property": "band gap", "method": {"name": "HSE06, without phonons or spin–orbit coupling", "program": "dft", "known_error": "We have no test on such salts of divalent manganese, and in our tests on ten ionic halides without moments, to which it gave 4 to 6 eV, HSE06 was 1.1 to 2.6 eV narrower than the measured band gap."}, "notes": ["The least direct gap is taken within one spin.", "Excitations within a partly filled d shell can absorb light far below this gap.", "Coordinates of k are in the reciprocal axes of the conventional cell.", "The remaining notes are on the crystal's structure and ground state.", "r²SCAN+U can choose the wrong magnetic order, or give one to a crystal that really has none."], "caution": "The crystal's structure or ground state is in some doubt; see the notes after the results.", "structure": {"cell": {"a": 6.706, "b": 7.642, "c": 11.86, "alpha": 105.6, "beta": 92.3, "gamma": 94.4}, "sites": [["Mn", "2i", 0.0285, 0.1229, 0.1467], ["Mn", "2i", 0.1296, 0.316, 0.4455], ["Mn", "2i", 0.1851, 0.5089, 0.7292], ["Mn", "2i", 0.2004, 0.6986, 0.0278], ["Mn", "2i", 0.3464, 0.9657, 0.2925], ["Si", "2i", 0.1507, 0.076, 0.6538], ["Si", "2i", 0.2456, 0.2545, 0.9091], ["Si", "2i", 0.2989, 0.5486, 0.2662], ["Si", "2i", 0.3628, 0.7404, 0.5335], ["Si", "2i", 0.4967, 0.2237, 0.1226], ["O", "2i", 0.0426, 0.0441, 0.3187], ["O", "2i", 0.0587, 0.1544, 0.9587], ["O", "2i", 0.1063, 0.2515, 0.6107], ["O", "2i", 0.11, 0.4053, 0.2689], ["O", "2i", 0.1858, 0.4511, 0.9032], ["O", "2i", 0.1954, 0.5995, 0.5658], ["O", "2i", 0.2603, 0.6961, 0.1951], ["O", "2i", 0.2664, 0.7982, 0.8704], ["O", "2i", 0.2824, 0.9449, 0.5589], ["O", "2i", 0.2984, 0.1398, 0.7765], ["O", "2i", 0.339, 0.0696, 0.1435], ["O", "2i", 0.3897, 0.6762, 0.3932], ["O", "2i", 0.4196, 0.23, 0.3997], ["O", "2i", 0.4481, 0.2587, 0.9927], ["O", "2i", 0.484, 0.4265, 0.2161]], "relaxed_in": "r²SCAN+U (U = 1.7 eV on Mn)", "starting_structure": "a measured one from the Crystallography Open Database"}, "values": {"band_gap_eV": 4.27, "gap_type": "between opposite spins", "valence_top_at": "zone-boundary point k = (0.5, 0, −0.5)", "conduction_bottom_at": "Γ", "least_direct_gap_eV": 4.31, "least_direct_gap_at": "Γ", "sizes_of_the_largest_moments_within_atomic_spheres_μB": {"Mn": 4.27}}, "ground_state": {"method": "r²SCAN+U", "program": "dft", "energy_above_hull_meV_per_atom": 0, "band_gap_eV": 3.25, "magnetic_order": "ferrimagnetic", "kind_of_order_is_decided_in_this_method": false}, "notes_on_the_results": {"notes": ["The valence top is in the minority spin, and the conduction bottom in the other.", "The remaining notes are on the crystal's structure and ground state.", "The magnetic order is undecided, since the lowest states are too close to rank with confidence.", "The gap depends on the order: in r²SCAN+U and on the same k-points, another state, with opposed spins and no net moment, has a gap that is 0.08 eV wider."]}, "run_times": {"this_property": ["HSE06 single point with band energies (50 atoms, 12 k-points, bands at 7 k-points, spin-polarised): 1.9 min on 32 vCPUs (AMD EPYC)."]}}